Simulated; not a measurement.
{"formula": "Ca6N3Se", "space_group": "P2_1/m", "property": "refractive index and optical absorption", "method": {"name": "r²SCAN by independent particles, moved to HSE06's gap, without excitons, local fields, phonons or spin–orbit coupling", "program": "dft", "known_error": "We have no test on magnets, and in our tests on 54 other crystals with direct gaps over 1.2 eV, it missed the refractive index measured below the gap by 3% on average."}, "notes": ["In a magnet one shift for all transitions is crude, and those within an ion's own shell, which colour many such crystals, are missing.", "The onsets share the error of HSE06's gap. We have no test on such magnets, and in our tests on 44 magnetic insulators of 3d metals HSE06 missed the measured gap by 0.7 eV on average.", "Coordinates of k are in the reciprocal axes of the conventional cell.", "The remaining notes are on the crystal's structure and ground state.", "r²SCAN can choose the wrong magnetic order, or give one to a crystal that really has none."], "caution": "Some of these results are doubtful; see the notes after them.", "structure": {"cell": {"a": 9.907, "b": 3.671, "c": 11.342, "beta": 102.24}, "sites": [["Ca", "2e", 0.0086, 0.25, 0.1163], ["Ca", "2e", 0.1845, 0.25, 0.7557], ["Ca", "2e", 0.2982, 0.25, 0.3074], ["Ca", "2e", 0.423, 0.25, 0.5862], ["Ca", "2e", 0.6875, 0.25, 0.9753], ["Ca", "2e", 0.9, 0.25, 0.5548], ["N", "2e", 0.1528, 0.25, 0.9555], ["N", "2e", 0.6526, 0.25, 0.555], ["N", "2e", 0.9645, 0.25, 0.3455], ["Se", "2e", 0.5444, 0.25, 0.1925]], "relaxed_in": "r²SCAN", "starting_structure": "a calculated one from the Alexandria database"}, "values": {"refractive_index_at_long_wavelengths": 2.51, "electronic_permittivity": 6.33, "refractive_index_at_589_nm": 2.47, "refractive_index_at_589_nm_by_polarisation": {"at 25° from a": 2.16, "at 38° from c": 2.6, "along b": 2.65}, "birefringence_at_long_wavelengths": 0.158, "birefringence_at_589_nm": 0.494, "abbe_number": null, "onset_of_direct_absorption_at_1_per_μm_eV": 1.41, "onset_above_band_gap_eV": 0.24, "onset_of_direct_absorption_at_10_per_μm_eV": 1.47, "direct_absorption_at_589_nm_per_μm": 5.6, "efficiency_of_an_ideal_solar_cell_0.5_μm_thick_by_direct_absorption_percent": 26.1}, "ground_state": {"method": "r²SCAN", "program": "dft", "energy_above_hull_meV_per_atom": 91, "magnetic_order": "antiferromagnetic"}, "notes_on_the_results": {"notes": ["Every transition is moved up by 0.27 eV, which makes the least direct gap 1.41 eV, as in HSE06. The band gap in HSE06 is 1.17 eV, and without phonons nothing is absorbed between the two.", "The transition across r²SCAN's least direct gap, at the zone-boundary point k = (0, 0, 0.5), is weak: its Kane energy 2|p|²/m is 0.72 eV, as a mean over polarisations. The first transition at that point whose mean Kane energy is 1 eV or more lies 2.57 eV higher.", "The polarisations' onsets lie close together: their spread, from where one reaches 1 per μm to where all do, is 0.04 eV.", "Up to 8 eV, the mean ε₂, smoothed by 0.1 eV, has peaks of 3.5 at 1.6 eV, 6.2 at 4.0 eV and 5.5 at 5.5 eV.", "Light of 589 nm lies above the direct gap, so the index there is the real part of a complex one, which we haven't tested and which can change fast with the wavelength. The mean index rises by 0.0882 from 656 to 486 nm, for an Abbe number of 16.7, which doesn't count, since the crystal absorbs at or near those wavelengths.", "The mean indices, the absorption, its onsets and the efficiency are from n and k averaged over the three principal polarisations, whose permittivities are the eigenvalues of the complex tensor. The electronic permittivity is the mean of those eigenvalues in the static limit, and so needn't be the mean index squared. At 589 nm the three polarisations have indices of 2.16, 2.60 and 2.65, and coefficients 4πk/λ of 9.0, 5.5 and 2.3 per μm. Where the polarisations differ much, a real film or powder can be far from their mean, depending on its grains' size and orientation.", "Sunlight (AM1.5G) offers 41.4 mA/cm² above the band gap of 1.17 eV, of which a film 500 nm thick on a mirror, with no reflection at its front, absorbs 32.5 by direct transitions. With only the radiative loss of a perfect absorber with that gap, a film's efficiency would be 26.1%.", "The remaining notes are on the crystal's structure and ground state.", "Each spin is spread over several atoms or lies between them. The spin density's absolute value adds up to 0.96 μB per formula unit, and the moments within atomic spheres, without their signs, to 0.21. The state that counts as parallel spins has a net moment of 1.00 μB per formula unit."]}, "run_times": {"this_property": ["HSE06 single point with band energies (20 atoms, 24 k-points, bands at 8 k-points, spin-polarised): 5.9 min on 16 vCPUs (Intel Xeon).", "r²SCAN single point with independent-particle optics, 2 runs (20 atoms, 100 k-points, spin-polarised): 6.2 min (1 k-point for the optics, 89 empty bands) and 2.3 h (138 empty bands, k·p interpolation between the k-points) on 4 vCPUs (Intel Xeon).", "Together these used 11 vCPU-hours."]}}